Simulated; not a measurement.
{"formula": "RuSi", "space_group": "Pm-3m", "property": "shifts of the vibrations at Γ with pressure", "method": {"name": "harmonic modes at Γ, from force constants by perturbation theory in r²SCAN, in cells with 2% less and more volume, with the shape and atoms relaxed", "program": "The DFT code, with our own scripts for the modes and their slopes", "known_error": "In our only test on a metal, Sb, the slope was nearly twice the measured one, while in 14 insulators without moments, half of 62 measured slopes, all under 10 cm⁻¹ per GPa, were met within 0.4."}, "notes": ["A Grüneisen parameter is −d ln ν/d ln V, and a slope is that times the frequency over the bulk modulus, both at zero pressure and 0 K.", "In our tests, two codes' Grüneisen parameters differed by up to 0.15 for lines above 170 cm⁻¹, and mostly by up to 0.4 for those from 90 to 150, and none under 90 was compared.", "The k-points can move a metal's low modes far: in our tests a denser mesh raised one by half in one metal, and made a large imaginary one real in another.", "The remaining notes are on the crystal's structure and ground state.", "A real form can lie above another if it is made at high pressure or temperature. DFT can also misrank two forms, as r²SCAN puts rutile above anatase, and hcp Co above bcc."], "caution": "Some of these results are doubtful; see the notes after them.", "structure": {"cell": {"a": 2.913}, "sites": [["Ru", "1a", 0, 0, 0], ["Si", "1b", 0.5, 0.5, 0.5]], "relaxed_in": "r²SCAN", "starting_structure": "a calculated one from the Materials Project"}, "values": {"highest_mode_slope_cm-1_per_GPa": 3.1, "highest_mode_gruneisen_parameter": 3.74, "least_gruneisen_parameter_of_modes_from_50_cm-1": 3.74, "modes": [{"frequency_cm-1": 233, "symmetry": "T1u", "allowed_in": "infrared", "gruneisen_parameter": 3.74, "slope_cm-1_per_GPa": 3.1, "kinetic_energy_and_motion": "Si 78%, Ru 22%"}], "bulk_modulus_GPa": 280}, "ground_state": {"method": "r²SCAN", "program": "dft", "energy_above_hull_meV_per_atom": 10, "magnetic_order": "none"}, "notes_on_the_results": {"notes": ["If it's really a metal, free electrons largely hide the infrared lines.", "A separate calculation of its harmonic spectrum, by frozen waves, found no imaginary mode at its own wavevectors.", "The remaining notes are on the crystal's structure and ground state.", "The crystal lies 10 meV per atom above another structure of this formula, one from the Materials Project in space group P2_13."]}, "run_times": {"this_property": ["r²SCAN relaxation in a fixed cell, 3 runs (2 atoms, 8,788 k-points, 1 step): 7 to 8 s each on 4 vCPUs (AMD EPYC), summing to 22 s.", "r²SCAN DFPT Γ-point phonons with their ground state, 3 runs (2 atoms, 8,788 k-points): 18 to 20 s each on 16 vCPUs (AMD EPYC), summing to 57 s.", "Together these used 17 vCPU-minutes."]}}